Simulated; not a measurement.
{"formula": "AgAl3As2Se2", "space_group": "P-4m2", "property": "piezoelectric response", "method": {"name": "r²SCAN, from the Berry phases and stresses of strained cells, the Born charges and the vibrations at Γ, at 0 K", "program": "dft", "known_error": "In our tests of r²SCAN on three crystals like wurtzite, d₃₃ was 2 to 20% from the measured one, and a soft crystal's coefficients, or those whose electrons' and atoms' parts largely cancel, can be much further off."}, "notes": ["The coefficients are the independent ones of one domain, in Voigt's notation, with x along a and y in the plane of a and b. e is for a held strain, and d for a free crystal.", "The remaining notes are on the crystal's structure and ground state.", "r²SCAN puts Cu's and Ag's filled d levels too high, so such a compound's gap is typically 0.6 to 1.1 eV too narrow, and can close."], "caution": "Some of these results are doubtful; see the notes after them.", "structure": {"cell": {"a": 3.989, "c": 11.963}, "sites": [["Ag", "1a", 0, 0, 0], ["Al", "1d", 0, 0, 0.5], ["Al", "2f", 0.5, 0.5, 0.2622], ["As", "2g", 0, 0.5, 0.3806], ["Se", "2g", 0, 0.5, 0.8536]], "relaxed_in": "r²SCAN", "starting_structure": "a calculated one, made by putting other elements into a structure from the Materials Project or the Crystallography Open Database and relaxing it with the learned potential PET-OMat"}, "values": {"largest_longitudinal_e_C_per_m2": 0.08, "largest_longitudinal_d_pC_per_N": 1.3, "largest_shear_d_pC_per_N": 2.8, "size_of_hydrostatic_d_pC_per_N": 0.0, "largest_longitudinal_g_mV_m_per_N": 15.9, "largest_thickness_coupling_k2_percent": 0.1, "largest_shear_thickness_coupling_k2_percent": 0.3, "largest_clamped_film_e31f_C_per_m2": 0.09, "largest_harvesting_figure_GPa": 0.1, "e_C_per_m2": {"e15": 0.08, "e31": 0.05}, "d_pC_per_N": {"d15": 2.8, "d31": 0.6}, "elastic_constants_GPa": {"C11": 118, "C12": 28.7, "C13": 52.0, "C33": 95.2, "C44": 28.1, "C66": 19.0}}, "ground_state": {"method": "r²SCAN", "program": "dft", "energy_above_hull_meV_per_atom": 18, "magnetic_order": "none"}, "notes_on_the_results": {"notes": ["The longitudinal e is largest in size along (x, y, z) = (0.82, 0.00, 0.58), at +0.08 C/m². Of that, −0.73 comes from the electrons with the atoms held, and +0.81 from the atoms' shifts.", "A plate's most nearly longitudinal thickness vibration has a coupling k² of up to 0.1%, with the plate's normal along (x, y, z) = (0.79, 0.00, 0.61). Along it, the static permittivity with the cell held is 9.2, and the stiffness against stretching is 110 GPa. A shear thickness vibration's k² is up to 0.3%, with the normal along a. Its motion is along (x, y, z) = (0.00, 0.00, 1.00), with an e of 0.08 C/m² in size and a stiffness at zero field of 28.1 GPa. The static permittivity along that normal is 9.4.", "In a film that its substrate holds in the plane, the transverse coefficient e₃₁,f, which is the charge on its faces for a stretch in the plane, is up to 0.09 C/m² in size, with the film's normal along (x, y, z) = (0.83, 0.00, 0.56). With that normal, e₃₁,f is −0.09 C/m² for a stretch along (x, y, z) = (−0.56, 0.00, 0.83), against −0.06 for one across that. Of the −0.09, +0.74 comes from the electrons with the atoms held, and −0.83 from the atoms' shifts, to which the vibration at 351 cm⁻¹ (73% Al and 27% As, by kinetic energy) gives −0.42. The harvesting figure e₃₁,f²/ε is up to 0.1 GPa, with the normal along (x, y, z) = (0.83, 0.00, 0.56), where the film's relative permittivity is 9.2.", "In size, the largest longitudinal d is 1.3 pC/N, along (x, y, z) = (0.82, 0.00, 0.58). The largest voltage coefficient g of a plate with electrodes on its faces, which is d over the free crystal's permittivity, both along its normal, is 15.9 mV m/N, along (x, y, z) = (0.81, 0.00, 0.58). The largest shear coefficient of any cut is 2.8 pC/N in size, with the field along a, and the shear in a plane that contains the field. The crystal isn't polar, so an equal pressure on all sides gives no polarisation.", "No total e here reaches 0.1 C/m², and two programs' values can differ by 0.02 C/m², so e and the figures that follow from it are rough."]}, "run_times": {"this_property": ["r²SCAN DFPT Γ-point phonons, permittivity and Born charges with their ground state (8 atoms, 100 k-points, further k-points of its own for the field's response): 30 s on 16 vCPUs (AMD EPYC).", "r²SCAN single point with Berry-phase polarisation, 5 runs (8 atoms, 243 k-points): 2.2 to 3.6 min each on 4 vCPUs (Intel Xeon), summing to 15 min.", "Together these used 69 vCPU-minutes."]}}